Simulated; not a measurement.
{"formula": "LaPt4Ge12", "space_group": "Im-3", "property": "orbital make-up of the electronic states", "method": {"name": "r²SCAN, with Löwdin's projections of the states", "program": "our DFT code", "known_error": "In our tests on 61 crystals, our DFT code and VASP agreed within 0.05 eV on a centre and 1 point on a share nine times in ten, but another choice of orbitals often changes a share by 10 to 60% of itself, and typically moves a centre by 0.1 eV, or by 0.3 for an early metal's d and 0.7 for a metal's p."}, "notes": ["Our DFT code projects the states on free atoms' orbitals, made orthogonal by Löwdin's method, and our own script averages over energy, so counts and shares are approximate.", "A shell's centre is the mean energy of the middle 80% of its filled states, over all its element's atoms, and its marks are the means around their 10% and 90% points. Its count includes its share of the bonds, so a formally empty shell has one too.", "Energies are from the Fermi level, and states are counted down to −12 eV, or −17 for La 5d, Ge 4s and Ge 4p. A shell may have gaps between its marks, so its centre is a mean and needn't be a level. Weight in a distant band can pull a mark far out, and the centre too.", "Densities of states are of both spins, and are converged to about 5%, except beside narrow peaks and in dips. Those at the Fermi level are averaged over about 0.1 eV, so beside a steep edge they take in its tail.", "The rest of the states lies in shells that aren't named, such as most elements' outer s, or in no orbital, as between the atoms. Most metals' empty p shells aren't projected on, so their neighbours' counts and shares take in part of that weight.", "The d shell of La is wide enough to take in part of the neighbours' states, so its weight in the filled states and at the Fermi level can be too high.", "The f shell of La is empty in the free atom, so its count is mixed in from other states, and its weight in the filled states and at the Fermi level depends much on the projection.", "These states are calculated without spin–orbit coupling, which would split Pt 5d."], "values": {"filled_shells": {"La 5d": {"electrons_per_atom": 2.1, "centre_eV": -2.87, "lower_mark_eV": -8.6, "upper_mark_eV": -0.4}, "La 4f": {"electrons_per_atom": 0.2, "centre_eV": -1.37, "lower_mark_eV": -5.1, "upper_mark_eV": -0.1}, "Pt 5d": {"electrons_per_atom": 8.9, "centre_eV": -3.86, "lower_mark_eV": -6.0, "upper_mark_eV": -2.0}, "Ge 4s": {"electrons_per_atom": 1.5, "centre_eV": -8.22, "lower_mark_eV": -11.2, "upper_mark_eV": -2.7}, "Ge 4p": {"electrons_per_atom": 2.6, "centre_eV": -3.21, "lower_mark_eV": -8.2, "upper_mark_eV": -0.5}}, "states_at_the_fermi_level_per_eV_per_atom": 0.59, "mean_states_per_eV_per_atom_in_ranges_from_the_fermi_level": {"−1.5 to 0 eV": 0.55, "−0.3 to 0 eV": 0.51, "0 to 0.3 eV": 0.42, "0 to 1.5 eV": 0.2}, "shares_at_the_fermi_level_percent": {"Ge 4p": 76, "Pt 5d": 7, "Ge 4s": 5, "La 5d": 5, "La 4f": 2, "the rest": 5}, "states_at_the_fermi_level_per_eV_per_atom_of_its_element": {"La 5d": 0.47, "La 4f": 0.25, "Pt 5d": 0.17, "Ge 4s": 0.043, "Ge 4p": 0.64}}, "structure": {"cell": {"a": 8.659}, "sites": [["La", "2a", 0, 0, 0], ["Pt", "8c", 0.25, 0.25, 0.25], ["Ge", "24g", 0, 0.1508, 0.3554]], "relaxed_in": "r²SCAN", "starting_structure": "a calculated one from the Materials Project"}, "ground_state": {"method": "r²SCAN", "program": "our DFT code", "energy_above_hull_meV_per_atom": 10, "magnetic_order": "none"}, "notes_on_the_results": {"notes": ["Within 1.5 eV of the Fermi level the density of states, per eV and atom and averaged over about 0.1 eV, is highest (0.64) at −0.95 eV. It stays above half of that from −2.53 to +0.38 eV. Within 1.5 eV of the Fermi level it is lowest (0.005) at +1.35 eV."]}, "run_times": {"this_property": ["Our DFT code, r²SCAN single point with density of states (17 atoms, 6×6×6 k-mesh, 11×11×11 k-mesh for the density of states): 18 s on 16 vCPUs (AMD EPYC)."]}}